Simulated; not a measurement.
{"formula": "Nb5Te4", "space_group": "I4/m", "property": "electron–phonon coupling and superconductivity", "method": {"name": "An attempt at harmonic phonons and their coupling to the electrons by linear response in PBEsol, with spin–orbit coupling", "program": "dft", "known_error": "In our tests on 11 heavy superconductors it gave 0.4 to 3.4 times the measured transition temperatures, and typically 0.8 times."}, "notes": ["The second relaxation has no spin–orbit coupling.", "It's in PBEsol since we don't run r²SCAN's linear response with spin–orbit coupling.", "The remaining notes are on the crystal's structure and ground state.", "A real form can lie above another if it is made at high pressure or temperature. DFT can also misrank two forms, as r²SCAN puts rutile above anatase, and hcp Co above bcc."], "structure": {"cell": {"a": 10.377, "c": 3.709}, "sites": [["Nb", "2a", 0, 0, 0], ["Nb", "8h", 0.3131, 0.382, 0], ["Te", "8h", 0.0624, 0.2844, 0]], "relaxed_in": "r²SCAN", "starting_structure": "a measured one from the Crystallography Open Database"}, "values": {"electron_phonon_coupling_lambda": null, "superconducting_temperature_K": null}, "ground_state": {"method": "r²SCAN", "program": "dft", "energy_above_hull_meV_per_atom": 17, "magnetic_order": "none"}, "notes_on_the_results": {"notes": ["No value is given. In PBEsol it has an imaginary harmonic phonon, of 3.4i meV at q = (0.5, 0, 0.5) in the reciprocal axes of the cell that is given. The crystal may distort, or be held by its atoms' own motion, or the functional may be wrong. A mode this small can also come from too few k-points. In that phonon, Nb has 61% of the atoms' mean square displacement and Te 39%. That displacement is 61% along c and 39% in the plane of a and b. Of the mean square motion between Nb and its nearest neighbours (Nb and Te), 20% is along the bonds and the rest across them. The run stops at the first phonon past about 2.5i meV, so any that it hadn't reached may be more strongly imaginary. For the linear response, the crystal was first relaxed again in PBEsol, where its volume is 4.1% smaller.", "The remaining notes are on the crystal's structure and ground state.", "The crystal lies 17 meV per atom above another structure of this formula, one from the Materials Project in space group I4/m too, with much the same sites but 8% larger in volume."]}, "run_times": {"this_property": ["PBEsol single point, 2 runs (9 atoms): 6 s (48 k-points) and 18 s (648 k-points) on 4 vCPUs (AMD EPYC).", "PBEsol relaxation (9 atoms, 180 k-points, 6 steps): 16 s on 4 vCPUs (AMD EPYC).", "PBEsol+SOC DFPT electron–phonon coupling with its ground state, Boltzmann resistivity and Eliashberg equations, stopped early after an imaginary phonon (9 atoms, 192 k-points, 24-point q-mesh): 3.8 h on 60 vCPUs (Intel Xeon).", "Together these used 225 vCPU-hours."]}}